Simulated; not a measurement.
{"formula": "ZnInGaO4", "space_group": "R3m", "property": "a dopant's or impurity's charge states, levels and formation energy", "of": {"defect": "interstitial Al"}, "series": ["Guests between the atoms in ZnInGaO4 (R3m)", "Al between the atoms in different crystals"], "results": {"r²SCAN": {"method": {"name": "r²SCAN supercell at one k-point, searched from several starting structures in PBEsol, corrected for its size, and set against HSE06's band edges, with the energies of the states that are stable or nearly so from a larger supercell of 175 atoms", "program": "VASP 6.6.1 for the supercells and the alignment of the band edges, and our DFT code for the host's permittivities, gap in HSE06 and competing phases, with our own scripts for the search, the relaxations and the size correction", "known_error": "As it's run here, against 10 measured levels of interstitials (all in Si or Ge), this method was 0.08 eV off on average, or 7% of the gap (18% at worst), where guessing mid-gap is 27% off. Any that it didn't find in the gap (2) count as at its edge. That passed our mark. The tests of the method as it's run here weren't blind: the calculation, and our rules for which values count, were refined after results on those cases had been seen, though nothing was fitted to them. Formation energies were checked only for 8 interstitial 3d metals in Si, and were 0.43 eV (16%) from measured ones on average, and mostly too low.", "formation_energies": "They are VASP's, all lowered by 0.11 eV, which is our DFT code's difference from it on single points at a charge of +3, each with its own elements. That is because VASP's PAW files here are lighter."}, "values": {"host_band_gap_in_HSE06_eV": 3.03, "stable_charges": [3, 2], "further_charges_may_be_stable": true, "transition_levels": [{"charges": "+3/+2", "above_valence_band_eV": null, "below_conduction_band_eV": null}], "formation_energy_with_fermi_level_at_valence_band_top_eV": {"+3": -5.04, "+2": null}, "formation_energy_with_fermi_level_in_mid_gap_eV": -0.5, "growth_for_these_energies": {"favours_the_defect": "most", "chemical_potentials_from_elements_at_0_K_eV": {"Al": -3.89}, "in_equilibrium_with": ["the phases into which the crystal would decompose, in its place", "solid InO from Alexandria", "solid ZnO from the Materials Project", "solid In₂O₃ from the Materials Project", "solid ZnAl₂O₄ from the Materials Project"]}}, "bader_charges": {"method": "Bader's partition of r²SCAN's density in our DFT code, on VASP's structures and spins, in units of e. They are usually much smaller than formal charges.", "by_the_cell's_charge": {"+3": {"guest": 2.58, "nearest_neighbours": [{"element": "O", "count": 5, "mean_charge": -1.43, "in_the_perfect_crystal": -1.31}]}}}, "second_code": {"method": "Our DFT code repeated the stable states in r²SCAN as single points on VASP's structures and spins, with its own PAW files and its own energies of the elements. It then searched each for a lower electronic state, with the spin free and the atoms held. The structures, the band edges, any change in a larger supercell and any hydrogen-like estimate are taken from the first calculation, so those aren't checked.", "formation_energy_from_the_elements_in_mid_gap": {"VASP_eV": -4.27, "dft_eV": -4.38, "difference_as_percent": -2.6}, "search_by_charge": {"+3": "It found no state more than 0.05 eV lower."}}}, "HSE06": {"method": {"name": "HSE06 supercell at one k-point, with the atoms relaxed from where r²SCAN left them after a search in PBEsol, and corrected for its size, with r²SCAN's changes of energy in a larger supercell of 175 atoms", "program": "Our DFT code, after the semilocal runs in VASP 6.6.1, with our own scripts for the search, the relaxations and the size correction", "known_error": "As it's run here, against 9 measured levels of interstitials (all in Si or Ge), this method was 0.13 eV off on average, or 12% of the gap (28% at worst), where guessing mid-gap is 26% off. Any that it didn't find in the gap (2) count as at its edge. That missed our pass mark, since it lacked over a fifth of the levels. It gave no value for 1 more. The tests of the method as it's run here weren't blind: the calculation, and our rules for which values count, were refined after results on those cases had been seen, though nothing was fitted to them."}, "values": {"host_band_gap_eV": 3.06, "stable_charges": null, "transition_levels": [{"charges": "+3/+2", "above_valence_band_eV": null, "below_conduction_band_eV": null}, {"charges": "+2/+1", "above_valence_band_eV": null, "below_conduction_band_eV": null}, {"charges": "+1/0", "above_valence_band_eV": null, "below_conduction_band_eV": null}]}}, "DD-RSH-CAM": {"method": {"name": "DD-RSH-CAM supercell at one k-point, with the atoms relaxed from where r²SCAN left them after a search in PBEsol, and corrected for its size, with r²SCAN's changes of energy in a larger supercell of 175 atoms", "program": "Our DFT code, after the semilocal runs in VASP 6.6.1, with our own scripts for the search, the relaxations and the size correction", "known_error": "As it's run here, against 9 measured levels of interstitials (all in Si or Ge), this method was 0.23 eV off on average, or 20% of the gap (54% at worst), and mostly too high, where guessing mid-gap is 26% off. Any that it didn't find in the gap (2) count as at its edge. That missed our pass mark, since it lacked over a fifth of the levels. It gave no value for 1 more. The tests of the method as it's run here weren't blind: the calculation, and our rules for which values count, were refined after results on those cases had been seen, though nothing was fitted to them."}, "values": {"host_band_gap_eV": 4.49, "stable_charges": null, "transition_levels": [{"charges": "+3/+1", "above_valence_band_eV": null, "below_conduction_band_eV": null}, {"charges": "+1/0", "above_valence_band_eV": null, "below_conduction_band_eV": null}]}}}, "agreement": "This defect has settled charges or levels only in r²SCAN, so no other functional confirms them.", "formation_energy_from_the_elements_in_mid_gap": {"about": "The guest comes from its element at 0 K, and any atom that it replaces returns to its own, so no compound limits their chemical potentials. The Fermi level is in the middle of HSE06's gap, and each method has its own lowest charge there. The elements have r²SCAN's structures and magnetic orders in each method, but for weak moments and moves worth under 0.05 eV, and any change that r²SCAN found in a larger supercell is added in each. Unless it's noted otherwise, the r²SCAN and rev-vdW-DF2 values are VASP's, shifted by our DFT code's difference from it on single points in r²SCAN. The HSE06 value comes from the same code and supercells as its levels, with no dispersion forces. The rev-vdW-DF2 value comes from single points in VASP on r²SCAN's structures and spins, at each charge within 0.5 eV of the lowest in r²SCAN. HSE06's and rev-vdW-DF2's formation energies haven't been checked against measurements.", "r²SCAN": {"program": "VASP, shifted towards our DFT code", "charge": 3, "energy_eV": -4.38}, "HSE06": {"program": "our DFT code", "charge": 3, "energy_eV": -4.2, "by_charge_with_fermi_level_at_valence_band_top_eV": {"+3": -8.78}}, "rev-vdW-DF2": {"program": "VASP, shifted towards our DFT code", "charge": 3, "energy_eV": -4.15}, "agreement": {"on_the_sign": "they agree", "spread_eV": 0.23, "spread_as_percent_of_the_mean_size": 5}}, "explaining_quantities": {"about": "These are for the first supercell, and the charges that came out stable, except those whose energy is only an estimate. Each functional relaxes from the last one's structure, and stops once it's predicted to gain under 8 meV more (16 in r²SCAN, after its first step), so distances may be a few hundredths of an Å off its own minimum, or still the last one's. One k-point can split bonds that should be equal, by as much as 6% for a soft centre in a narrow gap, and so a splitting of that size doesn't show a real distortion. A guest's move off its site may be false too. Orbitals are Kohn–Sham ones at the supercell's one k-point, which misses the band edges, and count from that functional's own valence-band top with no correction for the cell's charge, so they aren't transition levels. The nearest atoms needn't all be bonded.", "host_band_edges_on_r²SCAN's_structure_with_the_mean_potentials_aligned": {"r²SCAN": {"valence_band_top_eV": 0.0, "conduction_band_bottom_eV": 1.76}, "HSE06": {"valence_band_top_eV": -0.96, "conduction_band_bottom_eV": 2.07}}, "host_static_permittivity_in_r²SCAN_principal_values": [9.4, 9.4, 13.0], "r²SCAN": {"moments_and_shares": "within VASP's atomic spheres", "by_charge": {"+3": {"nearest_atoms_Å": {"O": [1.76, 1.84, 1.84, 1.92, 2.12]}, "largest_move_of_a_host_atom_Å": 2.36, "the_cell's_moment_μB": 0, "highest_filled_orbital": {"eV": -0.28, "percent_on_the_guest": 0}, "lowest_empty_orbital": {"eV": 2.51, "percent_on_the_guest": 0}}}}, "HSE06": {"moments_and_shares": "Hirshfeld's and Voronoi's, in our DFT code", "by_charge": {"+3": {"is_settled": false, "nearest_atoms_Å": {"O": [1.76, 1.83, 1.83, 1.92, 2.13]}, "largest_move_of_a_host_atom_Å": 2.36, "the_cell's_moment_μB": 0, "highest_filled_orbital": {"eV": -0.25, "percent_on_the_guest": 0}, "lowest_empty_orbital": {"eV": 3.82, "percent_on_the_guest": 1}}}}, "DD-RSH-CAM": {"moments_and_shares": "Hirshfeld's and Voronoi's, in our DFT code", "by_charge": {"+3": {"is_settled": false, "nearest_atoms_Å": {"O": [1.75, 1.82, 1.82, 1.92, 2.14]}, "largest_move_of_a_host_atom_Å": 2.36, "the_cell's_moment_μB": 0, "highest_filled_orbital": {"eV": -0.15, "percent_on_the_guest": 0}, "lowest_empty_orbital": {"eV": 5.32, "percent_on_the_guest": 1}}, "+1": {"is_settled": false, "nearest_atoms_Å": {"O": [1.78, 1.8, 1.8, 1.8]}, "largest_move_of_a_host_atom_Å": 1.36, "the_cell's_moment_μB": 0, "highest_filled_orbital": {"eV": 3.72, "percent_on_the_guest": 9}, "lowest_empty_orbital": {"eV": 5.95, "percent_on_the_guest": 6}}}}}, "structure": {"host": {"relaxed_in": "r²SCAN", "relaxed_by": "our DFT code", "cell": {"a": 3.311, "c": 25.765}, "sites": [["Zn", "3a", 0, 0, 0], ["In", "3a", 0, 0, 0.2157], ["Ga", "3a", 0, 0, 0.4317], ["O", "3a", 0, 0, 0.0977], ["O", "3a", 0, 0, 0.3553], ["O", "3a", 0, 0, 0.5074], ["O", "3a", 0, 0, 0.9235]], "starting_structure": "a calculated one from the Materials Project"}, "defect_in_r²SCAN": {"supercell_vectors_Å": [[-4.966, -8.601, 0.0], [4.966, -8.601, 0.0], [-1.655, -4.779, 8.588]], "the_16_nearest_atoms_from_the_guest_by_charge_Å": {"+3": [["O", 1.5, -0.87, 0.3], ["O", -0.1, 1.82, 0.25], ["O", -1.62, -0.82, 0.25], ["O", -0.21, 0.12, -1.91], ["O", -0.07, 0.04, 2.11], ["Zn", -1.9, 1.1, -1.28], ["Ga", 1.59, -0.92, 2.36], ["Ga", -1.74, -0.92, 2.32], ["Ga", -0.07, 1.96, 2.32], ["Zn", 1.54, -2.8, -0.25], ["Zn", 3.2, 0.06, -0.25], ["Zn", 1.61, 2.91, -0.23], ["Zn", -1.72, -2.85, -0.24], ["Zn", -3.57, -0.12, -0.06], ["Zn", -1.68, 3.15, -0.06], ["In", 1.61, -0.93, -3.29]]}}}, "notes": {"on all the methods": ["Charges from +3 to +1 were calculated, in a supercell of 63 atoms whose images lie 9.9 Å apart. There, at one mean-value k-point, away from Γ, VASP relaxed 92 defect structures with PBEsol, and then, with r²SCAN, the best at each charge that the defect held. A relaxation stops, often at its first step in the second functional, once it is predicted to gain under 4 meV more in the first or 8 meV in the second (16 after its first step), and that gain is counted. One that runs out of steps may have up to 50 meV left. The size correction (after Kumagai and Oba) uses a static permittivity of 9.4 to 13.0 by axis. Of the structures in PBEsol, 60 began from random places, at charges of +3, +2 and +1, and 30 of these came to no usable end. An earlier best structure at each such charge was also relaxed further in PBEsol, towards a tolerance of 0.2 meV. Where PBEsol left other forms near the best there, the lowest few were relaxed in r²SCAN too. Last, four in PBEsol began from the best structure of a nearby charge. That stage, with its finds carried to nearby charges, lowered the first supercell's own state by 0.70 eV at +3.", "Only its likeliest places and some random ones were calculated, so a lower one may have been missed.", "A guest that takes a host atom's site, and leaves that atom between the others, can count as this defect too, but the search often misses such forms. The values aren't compared with those of the two as separate defects, which may cost less.", "At a charge of +3 it has in effect taken one Zn's site in the first supercell, so the atom without a site is the host's.", "Only the nearest neighbours are listed, so longer bonds may be left out.", "Every value leaves out spin–orbit coupling, which in r²SCAN narrows the host's gap by 0.02 eV (1%).", "The host was relaxed with its symmetry kept. On a coarser k-mesh that both codes took, VASP's gap with the supercell's PAW files differs from our DFT code's in HSE06 by −0.051 eV (−1.7%), and in DD-RSH-CAM by −0.065 eV (−1.5%). The conduction-band bottom is set by our DFT code's gap, so depths below it from VASP's cells would change by as much against VASP's own.", "DD-RSH-CAM's share of exact exchange comes from the electronic permittivity in r²SCAN, and wasn't made self-consistent. Fitted to the screening in the random-phase approximation on r²SCAN's bands, its inverse range is 1.45 Å⁻¹.", "The search can still miss a lower structure. In 91 settled defects of a random sample, twelve further random starting structures at each charge that they held lowered the least energy at some Fermi level by over 0.1 eV in 11, in r²SCAN's first supercell. The median of those falls was 0.4 eV (17% of the gap), and the largest 1.9 eV. Counting unstable charges too, 27 of 424 states fell by over 0.1 eV. This record's search had one more round than was tested there, and how often that still misses a structure wasn't measured.", "To scale any error here, 0.1 eV is 3.3% of this crystal's gap in HSE06. The tests and other runs of ours that the methods' notes cite mostly used earlier builds of the programs."], "on r²SCAN": ["Aligned by the mean electrostatic potential, HSE06's valence-band top lies 0.96 eV below r²SCAN's, and its conduction-band bottom 0.32 eV above r²SCAN's, whose gap is 1.76 eV with the supercell's settings. Unless it is said below, a deep level stays put while those edges move, so its depth changes by that edge's shift.", "With r²SCAN, VASP also relaxed the states that are stable or nearly so in a larger supercell, of 175 atoms whose images lie 12.8 Å apart, and corrected them likewise. That changed their energies by −0.01 eV at +3. The results include those changes, while the structures are the first cell's. Any other charge takes the change of the nearest one that was repeated. Counting from the valence-band top, the first cell alone gave (+3/+2) not settled; (+2/+1) not settled; (+1/0) not settled.", "The level (+3/+2) isn't settled: at a charge of +2, no state was found that holds its electron, but with a calculated band mass of 0.23 free-electron masses that would be bound too tightly for a hydrogen-like model. It isn't known whether the defect can turn negative.", "At a charge of +3, it has 5 O at 1.76 to 2.12 Å, and one Zn atom has moved 2.4 Å away from it.", "These energies put the crystal 22 meV per atom above its competing phases of other formulas, which is within the functional's error, so it is taken as level with them, which narrows the chemical potentials' range or fixes them. From its element at 0 K, whatever else that would form, it costs 3.89 eV less.", "These further numbers aren't settled. By r²SCAN's own states, at +3, +2 and +1, (+2/+1) lies 0.09 eV inside the conduction band, and (+3/+2) lies 0.79 eV inside the conduction band. A carrier in a wide orbital is counted from its band edge there, and moves with it from r²SCAN to HSE06. The energy of so spread an electron depends on the cell. At its one k-point, the perfect crystal's lowest empty level lies 0.97 eV above the conduction-band bottom.", "Whether a charge more negative than +2 is stable isn't known, since that turns on an energy that this method can't give.", "These numbers aren't settled, and are only for information. With the Fermi level at the valence-band top, the formation energy came out at −2.26 eV or less at a charge of +2, 0.66 eV or less at +1 and 3.66 eV or less at 0. A bound isn't a run's energy, but that of the next charge with a weakly bound carrier added.", "O₂ is taken as no richer than at 1000 K and 1 bar, and all else is at 0 K. With the Fermi level less than 1.68 eV above the valence-band top its energy is below zero, so it would form until it had pushed the Fermi level back.", "The size correction reaches 2.1 eV in the first supercell, so the energy at a charge of +3 is less sure. HSE06 often makes so wide a gap too narrow, by a few tenths of an eV or, in the widest, by over 2 eV, so levels may lie further from one edge or both than is given, and one just inside the true gap may be missed. The edges' error also passes into the formation energies of charged states, and of those with a shallow or localised carrier.", "The chemical potentials rest on energies at 0 K in r²SCAN, by our DFT code, of the elements, the host and any competing phases, each relaxed within its symmetry and searched for lower magnetic states in small cells. Those phases were picked from lists of known and predicted crystals by earlier calculations and learned potentials' estimates, so one may have been missed. Unmeasured cells that seem to be only the host with a little of the guest weren't counted.", "The potentials depend on a compound of which our lists have no measured structure. If it isn't really so stable, the defect would usually cost less."], "on HSE06": ["Our DFT code then relaxed the perfect cell and four of the defect's structures in HSE06, on the same lattice. The perfect cell's atoms moved by up to 0.01 Å, which gained 0.02 eV, and the defect's structures were given the same moves beforehand. The valence-band top and the gap of 3.06 eV are HSE06's by our DFT code for the crystal's own cell, whose atoms were relaxed likewise, but on a k-mesh and with its symmetry kept. That widened the gap by 0.03 eV.", "At each structure's end our DFT code searched for a lower electronic state, with the net spin free. The atoms were held in that search, so it can miss a state that is lower only once they have moved. For the states that count it found none more than 0.03 eV lower.", "With r²SCAN, VASP also relaxed the states that are stable or nearly so in a larger supercell, of 175 atoms whose images lie 12.8 Å apart, and corrected them likewise. That changed their energies by −0.01 eV at +3. HSE06 wasn't run in that cell, and its energies at those charges are given the same changes. Any other charge takes the change of the nearest one that was repeated.", "As the Fermi level rises through the gap, the defect's charge seems to go from +3 to +2, then +1, then 0. (+3/+2) isn't settled: at a charge of +2, no state was found that holds its electron, but with a calculated band mass of 0.23 free-electron masses that would be bound too tightly for a hydrogen-like model. (+2/+1) isn't settled: at a charge of +2, no state was found that holds its electron, but with a calculated band mass of 0.23 free-electron masses that would be bound too tightly for a hydrogen-like model. (+1/0) isn't settled: at a charge of +1, a further electron may well be held like the one before it, but this method can't show by how much. It isn't known whether the defect can turn negative.", "Counting from the valence-band top, the study from r²SCAN's energies, in HSE06's gap of 3.03 eV on r²SCAN's structure, has (+3/+2) not settled; (+2/+1) not settled; (+1/0) not settled. Not all of that study's levels are settled.", "At a charge of +3, it has 5 O at 1.76 to 2.13 Å, and one Zn atom has moved 2.4 Å away from it.", "At a charge of +1 it can rearrange, but the best such structure that was found misses being stable by 0.64 eV where it comes nearest: it has 4 O at 1.80 to 1.83 Å, and one In atom has moved 1.4 Å away from it.", "The defect's own relaxation in HSE06 gained 0.04 eV at +3, 0.03 eV at +2 and 0.07 eV at +1.", "These further numbers aren't settled. Another state at a charge of +2 isn't counted, since some of the charge is in a band. If it is counted, then by HSE06's own states, at +3, +2 and +1, the metastable (+2/+1) lies 0.06 eV below the conduction-band bottom, and (+3/+2) lies 0.34 eV inside the conduction band. The energy of so spread an electron depends on the cell. At its one k-point, the perfect crystal's lowest empty level lies 0.99 eV above the conduction-band bottom, and the electron gains up to 0.18 eV by exchange with itself.", "HSE06 often makes so wide a gap too narrow, by a few tenths of an eV or, in the widest, by over 2 eV, so levels may lie further from one edge or both than is given, and one just inside the true gap may be missed."], "on DD-RSH-CAM": ["Our DFT code then relaxed the perfect cell and four of the defect's structures in DD-RSH-CAM, on the same lattice. The perfect cell's atoms moved by up to 0.02 Å, which gained 0.06 eV, and the defect's structures were given the same moves beforehand. The valence-band top and the gap of 4.49 eV are DD-RSH-CAM's by our DFT code for the crystal's own cell, whose atoms were relaxed likewise, but on a k-mesh and with its symmetry kept. That widened the gap by 0.06 eV. DD-RSH-CAM's share of exact exchange falls from 100% at short range to 24% at long range, which is the inverse of the crystal's electronic permittivity, and is half way between at 0.3 Å.", "A carrier that is widely spread in r²SCAN isn't shown to be localised in the hybrid. Such an electron's level is less sure. The levels beside a charge of +1 aren't settled.", "At each structure's end our DFT code searched for a lower electronic state, with the net spin free. The atoms were held in that search, so it can miss a state that is lower only once they have moved. For the states that count it found none more than 0.03 eV lower.", "With r²SCAN, VASP also relaxed the states that are stable or nearly so in a larger supercell, of 175 atoms whose images lie 12.8 Å apart, and corrected them likewise. That changed their energies by −0.01 eV at +3. DD-RSH-CAM wasn't run in that cell, and its energies at those charges are given the same changes. Any other charge takes the change of the nearest one that was repeated.", "As the Fermi level rises through the gap, the defect's charge seems to go from +3 to +1, then 0. (+3/+1) isn't settled, and came out 4.28 eV above the valence-band top and 0.21 eV below the conduction-band bottom. It takes more than one electron at once (negative U), and there the charge +2 lies 0.17 eV higher. (+1/0) is shallow: no supercell had that charge, and a hydrogen-like model with a calculated band mass of 0.23 free-electron masses binds it by roughly 0.029 eV. No negative state was found to be stable in the gap.", "Counting from the valence-band top, the study from r²SCAN's energies, in HSE06's gap of 3.0 eV, has (+3/+2) not settled; (+2/+1) not settled; (+1/0) not settled. Not all of that study's levels are settled.", "At a charge of +3, it has 4 O at 1.75 to 1.92 Å, and one Zn atom has moved 2.4 Å away from it. At a charge of +1, it has 4 O at 1.79 Å, and one In atom has moved 1.4 Å away from it.", "The defect's own relaxation in DD-RSH-CAM gained 0.07 eV at +3, 0.06 eV at +2 and 0.10 eV at +1.", "The following capture's numbers are only for information, and aren't settled, since one of its two states isn't counted as stable. At a charge of +1 the defect can capture a hole from the valence-band top, which frees 4.11 eV. The atoms then move, by 1.1 amu^½ Å in mass-weighted distance, and give 0.42 eV to phonons, so the emission peaks at 3.69 eV. Of that relaxation, 0.27 eV is the correction for the cell's size, mostly for the ions' polarisation beyond it. The motion and its forces are only those within the cell. By the forces that set off that motion, the phonons' mean energy is 58 meV, and so the Huang–Rhys factor is 7.3. That makes the band 0.37 eV wide at half its height in the cold, and 0.41 eV at 300 K. The two states' parabolas cross 8.1 eV up, which is the classical barrier to capture without light. Any error in DD-RSH-CAM's gap passes into these energies. This capture is at the level (+2/+1), 4.11 eV above the valence-band top and 0.37 eV below the conduction-band bottom. That isn't among the levels above, since the state at a charge of +2 misses being stable by 0.17 eV where it comes nearest. In that state, with one unpaired electron, it has 4 O at 1.77 Å, and one In atom has moved 1.4 Å away from it.", "No run was made at a charge of 0, so a deeper state there isn't ruled out. No run was made at a negative charge, since the search stops where PBEsol shows no level of the defect's own for more electrons, so such a state isn't ruled out.", "In our tests on oxides of Zn, Cd or main-group metals, DD-RSH-CAM's gap was usually wider than the measured one, in nine of them by 0.7 eV on average. So this gap may be too wide, and levels may lie nearer one edge or both than is given."]}, "run_times": ["HSE06 single point, with a search for lower states, in our DFT code (63 atoms): 171 s on 8 vCPUs (AMD EPYC).", "HSE06 relaxation, with a search for lower states, in our DFT code, 2 runs (63 to 64 atoms): 124 to 652 s each on 8 vCPUs (AMD EPYC, Intel Xeon).", "HSE06 band edges of the host in our DFT code (7 atoms): 11 s on 16 vCPUs (AMD EPYC).", "HSE06 relaxation of the host's own cell in our DFT code (7 atoms): 36 s on 8 vCPUs (AMD EPYC).", "HSE06 band edges of the host in our DFT code (7 atoms): 19 s on 8 vCPUs (AMD EPYC).", "HSE06 relaxation, with a search for lower states, in our DFT code (64 atoms): 19 s on one H100.", "HSE06 relaxation, with a search for lower states, in our DFT code, 2 runs (64 atoms): 17 to 23 s each on one H200.", "DD-RSH-CAM single point, with a search for lower states, in our DFT code (63 atoms): 296 s on 8 vCPUs (AMD EPYC).", "DD-RSH-CAM relaxation, with a search for lower states, in our DFT code, 2 runs (63 to 64 atoms): 214 to 766 s each on 8 vCPUs (AMD EPYC, Intel Xeon).", "DD-RSH-CAM band edges of the host in our DFT code (7 atoms): 19 s on 16 vCPUs (AMD EPYC).", "DD-RSH-CAM relaxation of the host's own cell in our DFT code (7 atoms): 60 s on 8 vCPUs (AMD EPYC).", "DD-RSH-CAM band edges of the host in our DFT code (7 atoms): 63 s on 8 vCPUs (Intel Xeon).", "DD-RSH-CAM relaxation, with a search for lower states, in our DFT code, 3 runs (64 atoms): 27 to 38 s each on one H200.", "DD-RSH-CAM single point, with a search for lower states, in our DFT code (64 atoms): 29 s on one H200.", "HSE06 single point of a reference in our DFT code (1 atoms): 11 s on 8 vCPUs (AMD EPYC).", "r²SCAN single point, with a search for lower states, in our DFT code, 2 runs (63 to 64 atoms): 30 to 60 s each on 8 vCPUs (AMD EPYC).", "r²SCAN single point of a reference in our DFT code (1 atoms): 3 s on 8 vCPUs (AMD EPYC)."]}